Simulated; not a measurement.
{"formula": "Cs2NaAu3(CN)6", "space_group": "P6_3/mmc", "property": "relaxed structure and formation energy", "method": {"name": "r²SCAN", "program": "dft", "known_error": "On compounds other than oxides and halides in our tests, it missed measured formation enthalpies by 0.06 eV per atom and volumes by 1.6% on average. Its competing phases and elements may have used any of our builds. Put on one zero, their energies agreed within 0.13 meV per atom in nine of ten, but about one magnetic run in fifty ended in another state."}, "notes": ["A learned potential took the relaxation's first steps, and DFT finished it. No distortion of lower symmetry was looked for, except any that an order of spins or orbitals brings, so the crystal may be unstable against one.", "The values with spin–orbit coupling rest on a further run, with no atom moved. All the others leave it out.", "The hull is built from a list of measured and predicted phases of these elements, in the same method. Most of those were relaxed by a learned potential and then loosely by DFT, which in a few left the potential's cell as it was.", "In our tests the cohesive energies of 22 transition metals missed by 0.4 eV per atom on average, and a compound carries its elements' errors in proportion.", "Our list of phases has no other structure of this formula, so none was compared.", "The gap in r²SCAN is typically 20 to 30% too narrow, by our tests.", "With spin–orbit coupling a gap in r²SCAN is usually too narrow, so it needn't be nearer the real one than the gap without."], "caution": "Some of these results are doubtful; see the notes after them.", "structure": {"cell": {"a": 6.981, "c": 18.354}, "sites": [["Cs", "4f", "1/3", "2/3", 0.0594], ["Na", "2a", 0, 0, 0], ["Au", "6h", 0.8288, 0.6576, 0.25], ["C", "12k", 0.1685, 0.337, 0.6424], ["N", "12k", 0.1644, 0.3288, 0.5792]], "relaxed_in": "r²SCAN", "before_relaxation": {"source": "a calculated one from the Materials Project", "space_group": "P6_3/mmc", "cell": {"a": 7.308, "c": 18.418}, "sites": [["Cs", "4f", "1/3", "2/3", 0.0545], ["Na", "2a", 0, 0, 0], ["Au", "6h", 0.8258, 0.6516, 0.25], ["C", "12k", 0.1697, 0.3394, 0.6419], ["N", "12k", 0.1635, 0.327, 0.5784]]}}, "values": {"formation_energy_eV_per_atom": -0.141, "energy_above_hull_meV_per_atom": 104, "cohesive_energy_eV_per_atom": 4.98, "band_gap_eV": 2.48, "gap_is_direct": true, "least_direct_gap_eV": 2.48, "density_g_per_cm3": 4.44, "volume_Å3_per_atom": 21.52, "magnetic_order": "none", "formation_energy_with_spin_orbit_eV_per_atom": -0.14, "band_gap_with_spin_orbit_eV": 2.23, "least_direct_gap_with_spin_orbit_eV": 2.23, "dimensions_of_bonding": 3, "is_polar": false, "nearest_neighbours_Å": {"C–N": 1.16, "Au–C": 1.97, "Na–N": 2.46, "Cs–N": 3.26}, "neighbours": {"Cs": "9 N (3 at 3.26 and 6 at 3.51 Å) and 6 C at 3.81 Å [3 more C at 4.21 Å]", "Na": "6 N at 2.46 Å [NaN₆ octahedron]", "Au": "2 C at 1.97 Å (178° apart)", "C": "1 N at 1.16 Å, 1 Au at 1.97 Å (N–C–Au 178°) and 2 Cs at 3.81 Å", "N": "1 C at 1.16 Å, 1 Na at 2.46 Å and 3 Cs (1 at 3.26 and 2 at 3.51 Å)"}, "shortest_distances_of_other_pairs_Å": {"Au–Au": 3.4}, "lowest_mixture_of_other_formulas": [{"formula": "CsC2N3", "space_group": "P1", "share_of_atoms": 0.5, "formation_energy_eV_per_atom": -0.25, "structure_is_from": "our own calculations"}, {"formula": "Au", "share_of_atoms": 0.167}, {"formula": "Na2CN2", "space_group": "C2/m", "share_of_atoms": 0.139, "formation_energy_eV_per_atom": -0.58, "structure_is_from": "the Materials Project"}, {"formula": "C", "share_of_atoms": 0.125}, {"formula": "Cs2CN2", "space_group": "C2/m", "share_of_atoms": 0.069, "formation_energy_eV_per_atom": -0.566, "structure_is_from": "the Materials Project"}], "energy_above_that_mixture_meV_per_atom": 104}, "notes_on_the_results": {"notes": ["The formation energy is relative to bcc Cs, bcc Na, fcc Au, graphite and N₂ molecules.", "The relaxed crystal is itself among the listed phases, one from the Materials Project, and the Materials Project or the COD lists a sample in its space group.", "No moments survive from a start with parallel spins.", "The band gap is direct, at Γ.", "Its band edges weren't searched for again with spin–orbit coupling, so its gap with that may be too wide."]}, "run_times": {"relaxation_and_ground_state": ["The learned potential PET-MAD, first guess at the structure, which DFT may not use (36 atoms): 28 s on 4 vCPUs (Intel Xeon).", "r²SCAN single point, 2 runs (36 atoms): 12 s (54 k-points) and 17 s (32 k-points, spin-polarised) on 16 vCPUs (AMD EPYC).", "r²SCAN single point (36 atoms, 18 k-points): 20 s on 4 vCPUs (AMD EPYC).", "r²SCAN relaxation (36 atoms, 32 k-points, 5 steps): 14 s on 16 vCPUs (AMD EPYC).", "r²SCAN single point with band energies, 2 runs (36 atoms, 32 k-points): 12 s (bands at 3 k-points) and 17 s (bands at 26 k-points) on 16 vCPUs (AMD EPYC).", "r²SCAN+SOC single point with band energies (36 atoms, 18 k-points, bands at 7 k-points): 25 s on 16 vCPUs (AMD EPYC).", "Together these used 29 vCPU-minutes."]}}